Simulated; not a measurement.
{"material": "amorphous Si₅₀Na₃₅Li₁₅ oxide", "nominal_atomic_percent": {"Li": 6.67, "Na": 15.56, "O": 55.56, "Si": 22.22}, "how_its_cells_were_made": "The learned potential PET-MAD-S 1.6 cooled 6 melts of about 99 atoms (starting temperature 3500 to 4200 K) at 97 to 110 K/ps, with its pressure corrected to DFT's, to 45% of their starting temperature, and then to 300 K in a few ps. VASP, in r²SCAN+rVV10 without spin, then relaxed each glass's atoms and volume at 0 K. Springs kept the hot anions from pairing. So fast a quench leaves more disorder than a real glass has, and the composition may really crystallise or unmix.", "cells": 6, "density": {"method": "The volume that VASP's r²SCAN+rVV10 gave after the learned potential's quench.", "known_error": "It was 4% from the measured density (root mean square) in 45 oxide glasses and dense films.", "g_per_cm3": 2.35}, "thermal_conductivity": {"method": "Calculated by the harmonic theory of Allen and Feldman, in r²SCAN+rVV10 without spin, by our plane-wave PAW DFT code. That relaxed each cell's atoms again at its volume, to 0.003 eV/Å, and found its force constants by perturbation theory, at 500 eV and Γ. They were interpolated to 4×4×4 wavevectors, with the long-ranged forces of the Born charges. A mode's diffusivity sums its couplings to the others by the heat flux, and we gave that sum's delta function a Gaussian's standard deviation of 1.3 meV, which is four spacings of the lower half of the modes. The modes have Bose–Einstein statistics, and the structure is frozen at every temperature. Anharmonicity, the long free paths of sound waves, any electrons' heat and a film's interfaces are left out.", "known_error": "It usually reads low, and it failed its check on films. For about 55 bulk oxide glasses at room temperature, it gave a median 0.8 of the measured value, and 0.65 to 1.1 for eight in ten. About a quarter of those were measured as diffusivities, which we multiplied by our own heat capacities. For 19 oxide and nitride films the median was 0.8 too, but that range was 0.5 to 1.6, and it predicted the changes between one laboratory's films no better than assuming none. In–Zn and In–Ga–Zn oxides read 0.45 to 0.75, and no oxide of Hf or Zr could be checked. Other temperatures are nearly unchecked, and the cold values can be much lower still, as Si₃N₄'s was at 100 K.", "numerical_tests": "In tests on three to fourteen oxide cells each, other k-points, a higher cutoff or HSE06 moved the value at 300 K by under 2%. Twice the atoms moved Al₂O₃'s by 2%, and SiO₂'s by −1 ± 8%. VASP's force constants, with our own sum, agreed within 3% in two cells.", "at_300_k_w_per_m_k": 0.773, "its_standard_error_over_the_cells": 0.02, "by_cell_at_300_k_w_per_m_k": {"1": 0.801, "2": 0.708, "3": 0.785, "4": 0.733, "5": 0.836, "6": 0.772}, "thermal_diffusivity_at_300_k_mm2_per_s": 0.377, "by_temperature_w_per_m_k": {"100 K": 0.418, "150 K": 0.562, "200 K": 0.658, "250 K": 0.724, "300 K": 0.773, "400 K": 0.838, "500 K": 0.879, "600 K": 0.906}}, "minimum_thermal_conductivity": {"method": "Cahill and Pohl's formula, for comparison, with the speeds of sound from Voigt's averages of VASP's r²SCAN+rVV10 elastic constants. For those a learned potential proposed how the ions follow a strain.", "known_error": "For about 75 oxides and nitrides, the value at 300 K was a median 1.0 times the measured one, and 0.7 to 1.6 for eight in ten. Such cells' Young's moduli average about a fifth under the measured ones, so the speeds are probably a tenth low.", "longitudinal_and_transverse_speeds_km_per_s": [5.14, 2.97], "at_300_k_w_per_m_k": 0.97, "at_high_temperature_w_per_m_k": 1.1}, "thermodynamics": {"method": "Our harmonic sums over the same r²SCAN+rVV10 modes of our DFT code, at constant volume.", "known_error": "They weren't checked against measurements. They leave out anharmonicity, expansion, the glass transition and the configurational entropy.", "heat_capacity_j_per_g_k": {"100 K": 0.363, "150 K": 0.54, "200 K": 0.677, "250 K": 0.785, "300 K": 0.872, "400 K": 0.998, "500 K": 1.08, "600 K": 1.14}, "vibrational_entropy_at_300_k_j_per_k_and_mole_of_atoms": 17.6, "zero_point_energy_mev_per_atom": 87.2}, "vibrations": {"method": "Our sums over the same harmonic r²SCAN+rVV10 modes and Allen–Feldman diffusivities of our DFT code, with the cells pooled. A participation ratio is 1 where all atoms share a mode's energy equally.", "known_error": "They weren't checked against measurements. In four cells of various glasses, VASP's wavenumbers agreed within about 5 cm⁻¹ (root mean square). So small a cell describes the lowest band poorly, and overstates a localised mode's participation ratio.", "columns": ["per cent of the modes", "their mean diffusivity in mm²/s", "per cent of the conductivity at 300 K", "their mean participation ratio at Γ", "per cent of the infrared intensity at Γ, by the Born charges of every cell"], "by_wavenumber_per_cm": {"0 to 100": [8.2, 0.653, 20.9, 0.31, 0.8], "100 to 200": [16.6, 0.482, 30.4, 0.34, 2.7], "200 to 300": [15.0, 0.39, 20.6, 0.39, 4.1], "300 to 400": [12.7, 0.291, 11.7, 0.41, 4.9], "400 to 500": [11.7, 0.283, 9.1, 0.42, 11.4], "500 to 600": [6.0, 0.187, 2.6, 0.28, 4.7], "600 to 700": [4.9, 0.146, 1.3, 0.25, 3.4], "700 to 800": [5.0, 0.157, 1.2, 0.22, 6.3], "800 to 900": [2.3, 0.062, 0.2, 0.11, 5.5], "900 to 1000": [5.9, 0.126, 0.6, 0.14, 25.0], "1000 to 1100": [8.0, 0.2, 1.1, 0.2, 23.2], "1100 to 1200": [3.7, 0.233, 0.4, 0.13, 8.1]}}, "dielectric_response": {"method": "Perturbation theory in r²SCAN+rVV10 by our DFT code, on a shifted 2×2×2 mesh, with the ions' part from the harmonic modes at Γ. One soft mode can dominate that part in a cell, so these are medians over every cell.", "known_error": "These weren't themselves checked against measurements. In 356 oxide cells both constants were a median 2% above those of a method in VASP, whose static constant erred by about 25% against measured oxides. That one was 1.6 to 1.8 times too high for five of nine films with much La or Zr, and only 0.4 to 0.6 of the four highest measured constants, those of Nb₂O₅, SrTa₂O₆, LaLuO₃ and a bismuth borate.", "electronic_dielectric_constant": 2.25, "static_dielectric_constant": 6.36, "mean_born_charges_e": {"Li": 1.0, "Na": 1.06, "O": -1.59, "Si": 2.92}}, "run_times": ["r²SCAN+rVV10 relaxation, perturbation theory with a field and Allen–Feldman sums in our DFT code, 6 runs (99 atoms): 405 to 471 s each on 16 vCPUs (AMD EPYC)."]}